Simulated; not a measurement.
{"formula": "LaAu2Ge2", "space_group": "I4/mmm", "property": "sound speeds, the Debye temperature, and rough estimates of the thermal conductivity", "method": {"name": "Christoffel's equation for sound, starting from the crystal as relaxed in revTPSS", "program": "VASP 6.6.1", "run_in": "revTPSS", "by_quantity": ["Debye temperature, longitudinal speed of sound, transverse speed of sound: revTPSS, from the elastic constants"], "in_general": "The elastic constants, from strained cells in the ground state's own method, give the speeds and the Debye temperature. Cahill's model gives the conductivity of a glass, and Slack's formula a rough one for the crystal, with no scattering calculated and the anharmonicity guessed from Poisson's ratio. In our test on 51 measured crystals, with r²SCAN's elastic constants, Slack's was typically off by a factor of 2.6, either way. The ground state's own program gives the stresses. Our own scripts fit the elastic constants to them, and apply the published formulas."}, "structure": {"cell": {"a": 4.407, "c": 10.514}, "sites": [["La", "2a", 0, 0, 0], ["Au", "4d", 0, 0.5, 0.25], ["Ge", "4e", 0, 0, 0.383]], "relaxed_in": "revTPSS", "starting_structure": "a calculated one from the Alexandria database"}, "values": {"longitudinal_sound_speed_of_a_polycrystal_in_km/s": 3.83, "shear_sound_speed_of_a_polycrystal_in_km/s": 2.0, "Debye_mean_of_the_sound_speeds_in_km/s": 2.22, "highest_sound_speed_in_any_direction_in_km/s": 4.04, "lowest_sound_speed_in_any_direction_in_km/s": 1.64, "acoustic_impedance_of_a_polycrystal_in_MRayl": 42.3, "Debye_temperature_from_the_elastic_constants_in_K": 242, "least_lattice_thermal_conductivity_at_300_K_by_Cahill's_model_in_W/(m_K)": 0.55, "lattice_thermal_conductivity_at_300_K_by_Slack's_formula_in_W/(m_K)": null}, "notes_on_the_results": {"notes": ["Sound, from the elastic constants by VASP's revTPSS: in a polycrystal 3.83 km/s lengthwise and 2.00 in shear, from a bulk modulus of 103 GPa, a shear modulus of 43.9 GPa and a density of 11.03 g/cm³. Its acoustic impedance is 42.3 MRayl.", "The three waves' speeds in km/s are 3.84, 2.24 and 1.73 along a; 3.79, 2.24 and 2.24 along c. Over all directions they range from 1.64 to 4.04.", "Debye temperature: 242 K, from a mean speed of 2.22 km/s, which is over the single crystal's directions and weights the slowest waves most.", "Cahill's model gives 0.55 W/(m K) at 300 K for the conductivity that its lattice would have as a glass, which is roughly the least that it could have.", "In revTPSS it is a metal, whose electrons carry and scatter heat, so Slack's estimate is left out."]}, "run_times": {"this_calculation": ["The learned potential PET-OMat, finite-difference Hessian to precondition DFT's relaxation, 4 runs (5 atoms): 13 to 14 s each on 4 vCPUs (AMD EPYC), summing to 54 s.", "VASP, revTPSS relaxation in a fixed cell for the elastic constants, 4 runs (5 atoms, 15×15×15 k-mesh): from 10 min (2 steps) to 74 min (6 steps) on 32 vCPUs (AMD EPYC), summing to 2.1 h.", "Together these used 69 vCPU-hours."]}}